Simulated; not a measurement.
{"series": "recombinative desorption, as the cover of the other sites changes (reaction: H* + H* → H₂(g); crystal: Si; face: (001)-2×1; top layers: with its top three layers of Ge; at the two atoms of one dimer (Ge–H and Ge–H))", "what_changes": "the cover of the other sites", "about": "These values are gathered from the members' own records, and the series may have further members that aren't given here. A pair of members is compared in the methods that have both. The methods disagree on it if two put it in opposite orders, each by more than any stated margin, and it's otherwise too close to tell if one is within that margin. Signs are counted likewise. A percentage is null where the mean size is within the margin. Agreement between methods doesn't show that they're right.", "quantities": [{"quantity": "the barrier from the lowest earlier minimum on the surface to the saddle, in eV", "methods_and_checks": [{"for": ["H"], "about": "Plane-wave PAW DFT on slabs in the DFT code, with no zero-point terms. A learned potential proposed the structures, r²SCAN+rVV10 converged them, and any other method is a single point on those. This sort of step missed our check against measurements. Against 6 measured barriers to the desorption of H₂ from Si, Ge and diamond, and of HCl and HBr from Ge, with zero-point terms added and the lowest of our mechanisms for each, r²SCAN+rVV10 was off by 0.33 eV on average (15% of their mean size), and too high in 4. On the same structures the error was 0.34 eV (15%) in HSE06-D3(BJ), 0.43 eV (19%) in rev-vdW-DF2, 0.49 eV (21%) in RPBE. Of 8 differences over 0.3 eV between those cases, r²SCAN+rVV10 had the right sign in 8, and was off by 0.63 eV (39%) on average. Most of the references rest on desorption peaks with an assumed prefactor, and are uncertain by about 15%. The largest misses, on diamond, are each for one mechanism. RPBE has no dispersion term, so can put a state that dispersion binds, as it does a large adsorbed molecule, far too high. The methods' agreement is therefore also counted without it. A value “on a cluster” is a hybrid's on the slab, corrected to the named method on a cluster that is cut from it, and so isn't independent of that hybrid's."}, {"for": ["none"], "about": "Plane-wave PAW DFT on slabs in the DFT code, with no zero-point terms. A learned potential proposed the structures, r²SCAN+rVV10 converged them, and any other method is a single point on those. This sort of step missed our check against measurements. Against 6 measured barriers to the desorption of H₂ from Si, Ge and diamond, and of HCl and HBr from Ge, with zero-point terms added and the lowest of our mechanisms for each, r²SCAN+rVV10 was off by 0.33 eV on average (15% of their mean size), and too high in 4. On the same structures the error was 0.34 eV (15%) in HSE06-D3(BJ), 0.43 eV (19%) in rev-vdW-DF2, 0.49 eV (21%) in RPBE. Of 8 differences over 0.3 eV between those cases, r²SCAN+rVV10 had the right sign in 8, and was off by 0.63 eV (39%) on average. Most of the references rest on desorption peaks with an assumed prefactor, and are uncertain by about 15%. The largest misses, on diamond, are each for one mechanism. RPBE has no dispersion term, so can put a state that dispersion binds, as it does a large adsorbed molecule, far too high. The methods' agreement is therefore also counted without it."}], "members": [{"member": "H", "note": "Its own record lists a doubt.", "r²SCAN+rVV10": 2.24, "HSE06-D3(BJ)": 2.27, "rev-vdW-DF2": 1.97, "RPBE": 2.01, "ωB97M-V on a cluster": 2.52}, {"member": "none", "note": "Its own record lists a doubt.", "r²SCAN+rVV10": 1.98, "HSE06-D3(BJ)": 1.97, "rev-vdW-DF2": 1.7, "RPBE": 1.73}], "agreement": {"margin": 0.03, "all methods but RPBE and ωB97M-V on a cluster": {"on_each_member's_sign": {"agree": 2, "disagree": 0}, "on_each_pair's_order": {"agree": 1, "disagree": 0}}, "all methods": {"on_each_member's_sign": {"agree": 2, "disagree": 0}, "on_each_pair's_order": {"agree": 1, "disagree": 0}}, "HSE06-D3(BJ) against r²SCAN+rVV10": {"on_each_member's_sign": {"agree": 2, "disagree": 0}, "on_each_pair's_order": {"agree": 1, "disagree": 0}, "mean_difference": 0.01, "mean_absolute_difference_as_percent_of_the_mean_size": 0.9, "mean_absolute_difference_in_changes_between_members_as_percent_of_their_mean_size": 15.4}, "rev-vdW-DF2 against r²SCAN+rVV10": {"on_each_member's_sign": {"agree": 2, "disagree": 0}, "on_each_pair's_order": {"agree": 1, "disagree": 0}, "mean_difference": -0.275, "mean_absolute_difference_as_percent_of_the_mean_size": 13.0, "mean_absolute_difference_in_changes_between_members_as_percent_of_their_mean_size": 3.8}, "RPBE against r²SCAN+rVV10": {"on_each_member's_sign": {"agree": 2, "disagree": 0}, "on_each_pair's_order": {"agree": 1, "disagree": 0}, "mean_difference": -0.24, "mean_absolute_difference_as_percent_of_the_mean_size": 11.4, "mean_absolute_difference_in_changes_between_members_as_percent_of_their_mean_size": 7.7}}}, {"quantity": "the largest rise on the whole way from the reactants to the products, any desorption included, in eV", "methods_and_checks": [{"for": ["H"], "about": "Plane-wave PAW DFT on slabs in the DFT code, with no zero-point terms. A learned potential proposed the structures, r²SCAN+rVV10 converged them, and any other method is a single point on those. This sort of step missed our check against measurements. Against 6 measured barriers to the desorption of H₂ from Si, Ge and diamond, and of HCl and HBr from Ge, with zero-point terms added and the lowest of our mechanisms for each, r²SCAN+rVV10 was off by 0.33 eV on average (15% of their mean size), and too high in 4. On the same structures the error was 0.34 eV (15%) in HSE06-D3(BJ), 0.43 eV (19%) in rev-vdW-DF2, 0.49 eV (21%) in RPBE. Of 8 differences over 0.3 eV between those cases, r²SCAN+rVV10 had the right sign in 8, and was off by 0.63 eV (39%) on average. Most of the references rest on desorption peaks with an assumed prefactor, and are uncertain by about 15%. The largest misses, on diamond, are each for one mechanism. RPBE has no dispersion term, so can put a state that dispersion binds, as it does a large adsorbed molecule, far too high. The methods' agreement is therefore also counted without it. A value “on a cluster” is a hybrid's on the slab, corrected to the named method on a cluster that is cut from it, and so isn't independent of that hybrid's."}, {"for": ["none"], "about": "Plane-wave PAW DFT on slabs in the DFT code, with no zero-point terms. A learned potential proposed the structures, r²SCAN+rVV10 converged them, and any other method is a single point on those. This sort of step missed our check against measurements. Against 6 measured barriers to the desorption of H₂ from Si, Ge and diamond, and of HCl and HBr from Ge, with zero-point terms added and the lowest of our mechanisms for each, r²SCAN+rVV10 was off by 0.33 eV on average (15% of their mean size), and too high in 4. On the same structures the error was 0.34 eV (15%) in HSE06-D3(BJ), 0.43 eV (19%) in rev-vdW-DF2, 0.49 eV (21%) in RPBE. Of 8 differences over 0.3 eV between those cases, r²SCAN+rVV10 had the right sign in 8, and was off by 0.63 eV (39%) on average. Most of the references rest on desorption peaks with an assumed prefactor, and are uncertain by about 15%. The largest misses, on diamond, are each for one mechanism. RPBE has no dispersion term, so can put a state that dispersion binds, as it does a large adsorbed molecule, far too high. The methods' agreement is therefore also counted without it."}], "members": [{"member": "H", "note": "Its own record lists a doubt.", "r²SCAN+rVV10": 2.24, "HSE06-D3(BJ)": 2.27, "rev-vdW-DF2": 1.97, "RPBE": 2.01, "ωB97M-V on a cluster": 2.52}, {"member": "none", "note": "Its own record lists a doubt.", "r²SCAN+rVV10": 1.98, "HSE06-D3(BJ)": 1.97, "rev-vdW-DF2": 1.7, "RPBE": 1.73}], "agreement": {"margin": 0.03, "all methods but RPBE and ωB97M-V on a cluster": {"on_each_member's_sign": {"agree": 2, "disagree": 0}, "on_each_pair's_order": {"agree": 1, "disagree": 0}}, "all methods": {"on_each_member's_sign": {"agree": 2, "disagree": 0}, "on_each_pair's_order": {"agree": 1, "disagree": 0}}, "HSE06-D3(BJ) against r²SCAN+rVV10": {"on_each_member's_sign": {"agree": 2, "disagree": 0}, "on_each_pair's_order": {"agree": 1, "disagree": 0}, "mean_difference": 0.01, "mean_absolute_difference_as_percent_of_the_mean_size": 0.9, "mean_absolute_difference_in_changes_between_members_as_percent_of_their_mean_size": 15.4}, "rev-vdW-DF2 against r²SCAN+rVV10": {"on_each_member's_sign": {"agree": 2, "disagree": 0}, "on_each_pair's_order": {"agree": 1, "disagree": 0}, "mean_difference": -0.275, "mean_absolute_difference_as_percent_of_the_mean_size": 13.0, "mean_absolute_difference_in_changes_between_members_as_percent_of_their_mean_size": 3.8}, "RPBE against r²SCAN+rVV10": {"on_each_member's_sign": {"agree": 2, "disagree": 0}, "on_each_pair's_order": {"agree": 1, "disagree": 0}, "mean_difference": -0.24, "mean_absolute_difference_as_percent_of_the_mean_size": 11.4, "mean_absolute_difference_in_changes_between_members_as_percent_of_their_mean_size": 7.7}}}, {"quantity": "the reaction energy, in eV", "methods_and_checks": [{"for": ["H"], "about": "Plane-wave PAW DFT on slabs in the DFT code, with no zero-point terms. A learned potential proposed the structures, r²SCAN+rVV10 converged them, and any other method is a single point on those. This sort of step missed our check against measurements. Against 6 measured barriers to the desorption of H₂ from Si, Ge and diamond, and of HCl and HBr from Ge, with zero-point terms added and the lowest of our mechanisms for each, r²SCAN+rVV10 was off by 0.33 eV on average (15% of their mean size), and too high in 4. On the same structures the error was 0.34 eV (15%) in HSE06-D3(BJ), 0.43 eV (19%) in rev-vdW-DF2, 0.49 eV (21%) in RPBE. Of 8 differences over 0.3 eV between those cases, r²SCAN+rVV10 had the right sign in 8, and was off by 0.63 eV (39%) on average. Most of the references rest on desorption peaks with an assumed prefactor, and are uncertain by about 15%. The largest misses, on diamond, are each for one mechanism. RPBE has no dispersion term, so can put a state that dispersion binds, as it does a large adsorbed molecule, far too high. The methods' agreement is therefore also counted without it. A value “on a cluster” is a hybrid's on the slab, corrected to the named method on a cluster that is cut from it, and so isn't independent of that hybrid's."}, {"for": ["none"], "about": "Plane-wave PAW DFT on slabs in the DFT code, with no zero-point terms. A learned potential proposed the structures, r²SCAN+rVV10 converged them, and any other method is a single point on those. This sort of step missed our check against measurements. Against 6 measured barriers to the desorption of H₂ from Si, Ge and diamond, and of HCl and HBr from Ge, with zero-point terms added and the lowest of our mechanisms for each, r²SCAN+rVV10 was off by 0.33 eV on average (15% of their mean size), and too high in 4. On the same structures the error was 0.34 eV (15%) in HSE06-D3(BJ), 0.43 eV (19%) in rev-vdW-DF2, 0.49 eV (21%) in RPBE. Of 8 differences over 0.3 eV between those cases, r²SCAN+rVV10 had the right sign in 8, and was off by 0.63 eV (39%) on average. Most of the references rest on desorption peaks with an assumed prefactor, and are uncertain by about 15%. The largest misses, on diamond, are each for one mechanism. RPBE has no dispersion term, so can put a state that dispersion binds, as it does a large adsorbed molecule, far too high. The methods' agreement is therefore also counted without it."}], "members": [{"member": "H", "note": "Its own record lists a doubt.", "r²SCAN+rVV10": 1.4, "HSE06-D3(BJ)": 1.41, "rev-vdW-DF2": 0.96, "RPBE": 0.82, "ωB97M-V on a cluster": 1.49}, {"member": "none", "note": "Its own record lists a doubt.", "r²SCAN+rVV10": 1.2, "HSE06-D3(BJ)": 1.17, "rev-vdW-DF2": 0.79, "RPBE": 0.64}], "agreement": {"margin": 0.03, "all methods but RPBE and ωB97M-V on a cluster": {"on_each_member's_sign": {"agree": 2, "disagree": 0}, "on_each_pair's_order": {"agree": 1, "disagree": 0}}, "all methods": {"on_each_member's_sign": {"agree": 2, "disagree": 0}, "on_each_pair's_order": {"agree": 1, "disagree": 0}}, "HSE06-D3(BJ) against r²SCAN+rVV10": {"on_each_member's_sign": {"agree": 2, "disagree": 0}, "on_each_pair's_order": {"agree": 1, "disagree": 0}, "mean_difference": -0.01, "mean_absolute_difference_as_percent_of_the_mean_size": 1.5, "mean_absolute_difference_in_changes_between_members_as_percent_of_their_mean_size": 20.0}, "rev-vdW-DF2 against r²SCAN+rVV10": {"on_each_member's_sign": {"agree": 2, "disagree": 0}, "on_each_pair's_order": {"agree": 1, "disagree": 0}, "mean_difference": -0.425, "mean_absolute_difference_as_percent_of_the_mean_size": 32.7, "mean_absolute_difference_in_changes_between_members_as_percent_of_their_mean_size": 15.0}, "RPBE against r²SCAN+rVV10": {"on_each_member's_sign": {"agree": 2, "disagree": 0}, "on_each_pair's_order": {"agree": 1, "disagree": 0}, "mean_difference": -0.57, "mean_absolute_difference_as_percent_of_the_mean_size": 43.8, "mean_absolute_difference_in_changes_between_members_as_percent_of_their_mean_size": 10.0}}}]}